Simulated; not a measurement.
{"formula": "Y2Rh3GaSi4", "space_group": "P-4m2", "property": "Bader charges", "method": {"name": "r²SCAN, with Bader's analysis of the density", "program": "our DFT code", "known_error": "In our tests on over 100 crystals, our DFT code's and VASP's mean charges of an element differed by 0.01 e in the median, and by about 0.3 e at most, in perchlorates, where our DFT code's match a calculation with all the electrons."}, "notes": ["Sites are numbered by element in the order of the structure's list, and are given only where an element's atoms differ by 0.05 e or more.", "A Bader charge is not an oxidation state: in a salt it's usually smaller, and in an alloy it also counts how the atoms share the space.", "Our own script averages the atoms' charges, and gives any maximum of the density on a bond between two like atoms of a non-metal or metalloid to those atoms.", "Electrons between the atoms, as in an electride, count as an atom's unless the density has a maximum there."], "values": {"mean_charges_e": {"Y": 1.76, "Rh": -1.53, "Ga": 0.1, "Si": 0.24}, "charges_of_unlike_sites_e": {"Rh1": -1.04, "Rh2": -1.77, "Si1": 0.64, "Si2": 0.61, "Si3": -0.14}, "mean_basin_volumes_Å3": {"Y": 14.8, "Rh": 21.2, "Ga": 15.2, "Si": 14.6}}, "structure": {"cell": {"a": 4.068, "c": 10.08}, "sites": [["Y", "2g", 0, 0.5, 0.2564], ["Rh", "1a", 0, 0, 0], ["Rh", "2g", 0, 0.5, 0.6232], ["Ga", "1b", 0.5, 0.5, 0], ["Si", "1c", 0.5, 0.5, 0.5], ["Si", "1d", 0, 0, 0.5], ["Si", "2g", 0, 0.5, 0.8556]], "relaxed_in": "r²SCAN", "starting_structure": "a calculated one from the Alexandria database"}, "ground_state": {"method": "r²SCAN", "program": "our DFT code", "energy_above_hull_meV_per_atom": 73, "magnetic_order": "none"}, "run_times": {"this_property": ["Our DFT code, r²SCAN single point with Bader charges (10 atoms, 576 k-points): 38 s on 4 vCPUs (Intel Xeon)."]}}